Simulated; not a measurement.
{"formula": "SrPdCuP2", "space_group": "I-4m2", "property": "Bader charges", "method": {"name": "r²SCAN, with Bader's analysis of the density", "program": "our DFT code", "known_error": "In our tests on over 100 crystals, our DFT code's and VASP's mean charges of an element differed by 0.01 e in the median, and by about 0.3 e at most, in perchlorates, where our DFT code's match a calculation with all the electrons."}, "notes": ["A Bader charge is not an oxidation state: in a salt it's usually smaller, and in an alloy it also counts how the atoms share the space.", "Our own script averages the atoms' charges, and gives any maximum of the density on a bond between two like atoms of a non-metal or metalloid to those atoms.", "Electrons between the atoms, as in an electride, count as an atom's unless the density has a maximum there."], "structure": {"cell": {"a": 4.167, "c": 9.861}, "sites": [["Sr", "2a", 0, 0, 0], ["Pd", "2c", 0, 0.5, 0.25], ["Cu", "2d", 0, 0.5, 0.75], ["P", "4e", 0, 0, 0.3839]], "relaxed_in": "r²SCAN", "starting_structure": "a calculated one from the Alexandria database"}, "values": {"mean_charges_e": {"Sr": 1.39, "Pd": -0.3, "Cu": 0.24, "P": -0.66}, "mean_basin_volumes_Å3": {"Sr": 16.6, "Pd": 18.0, "Cu": 13.1, "P": 18.9}}, "ground_state": {"method": "r²SCAN", "program": "our DFT code", "energy_above_hull_meV_per_atom": 6, "magnetic_order": "none"}, "run_times": {"this_property": ["Our DFT code, r²SCAN single point with Bader charges (5 atoms, 1,125 k-points): 19 s on 4 vCPUs (AMD EPYC)."]}}